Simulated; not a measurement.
{"formula": "CaAlTaO5", "space_group": "C2/c", "property": "point defect", "of": {"defect": "Si on Al's site"}, "method": {"name": "DD-RSH-CAM supercell at one k-point, with the atoms held where r²SCAN left them after a search in PBEsol, and corrected for its size", "program": "VASP 6.6.1, with our DFT code for the band gap and the permittivities, and pydefect 0.10.1 for the correction", "known_error": "Seventeen donors' levels were 0.19 eV from measured ones on average, but the six deeper than 0.1 eV were 0.4 off and the worst 1.7."}, "notes": ["Charges from +1 to −1 were calculated, in a supercell of 80 atoms whose images lie 10.3 Å apart. There, at one mean-value k-point, away from Γ, VASP relaxed eleven defect structures with PBEsol, and then, with r²SCAN, the best at each charge that the defect held. A relaxation stops, often at its first step in the second functional, once it is predicted to gain under 4 meV more in the first or 8 meV in the second, and that gain is counted. One that runs out of steps may have up to 50 meV left. The size correction (after Kumagai and Oba) uses a static permittivity of 12 to 55 by axis.", "Only the nearest neighbours are listed, so longer bonds may be left out.", "The remaining notes are on the crystal's structure and ground state.", "In a wide-gap oxide of Ti, V, Nb, Ta, Mo or W, the gap in r²SCAN is typically 0 to 15% below the measured edge of absorption, by our tests."], "caution": "Some of these results are doubtful; see the notes after them.", "values": {"host_band_gap_eV": 7.27, "stable_charges": [1, 0], "further_charges_may_be_stable": true, "transition_levels": [{"charges": "+1/0", "above_valence_band_eV": 6.2, "below_conduction_band_eV": 1.06}]}, "structure": {"cell": {"a": 6.719, "b": 8.939, "c": 7.368, "beta": 114.4}, "sites": [["Ca", "4e", 0, 0.3325, 0.25], ["Al", "4e", 0, 0.6835, 0.25], ["Ta", "4a", 0, 0, 0], ["O", "4e", 0, 0.0744, 0.25], ["O", "8f", 0.1037, 0.2038, 0.6128], ["O", "8f", 0.1913, 0.4419, 0.9127]], "relaxed_in": "r²SCAN", "starting_structure": "a calculated one from the Materials Project"}, "ground_state": {"method": "r²SCAN", "program": "our DFT code", "energy_above_hull_meV_per_atom": 7, "magnetic_order": "none"}, "notes_on_the_results": {"notes": ["VASP then ran DD-RSH-CAM on four of the defect's structures and on the perfect cell, with the atoms held. Those are the states that were stable in r²SCAN or might become so, and the hybrid hasn't tested any other charge. The valence-band top is the perfect cell's highest level, moved by r²SCAN's step from its k-point to the true top, and the gap of 7.3 eV is DD-RSH-CAM's by our DFT code. These values leave out spin–orbit coupling, which narrows the ground state's gap by 0.05 eV. DD-RSH-CAM's share of exact exchange falls from 100% at short range to 27% at long range, which is the inverse of the crystal's electronic permittivity, and is half way between at 0.3 Å. Where a band edge is made of d levels whose shell isn't full, DD-RSH-CAM's gap can be far too wide: by 1 to 3 eV in the monoxides from MnO to NiO (Liu et al., 2020, J. Phys.: Condens. Matter 32, 015502). In our tests it is 0.7 eV too wide in TiO₂, whose shell is empty, and in LiCoO₂, whose cobalt has no moment, it is 6.5 eV where HSE06 gives 4.2.", "As the Fermi level rises through the gap, the defect's charge goes from +1 to 0. (+1/0) lies 6.20 eV above the valence-band top and 1.06 eV below the conduction-band bottom. No negative state was found to be stable in the gap (but no starting structure put a second electron into the first one's distortion).", "Counting from the valence-band top, the study from r²SCAN's energies, in HSE06's gap of 5.5 eV, has (+1/0) at 4.82 eV. That puts (+1/0) 0.73 eV below HSE06's conduction-band bottom. That study's energy at a charge of 0 isn't plain r²SCAN's, whose self-interaction tends to spread a carrier. The trapped electron's energy is taken from its orbital, as calculated in the same structure without that carrier.", "At a charge of +1, it has 4 O at 1.64 Å, where Al had 4 O at 1.76 Å. At a charge of 0, with one unpaired electron and 81% of the atoms' spin on one Ta, it has 4 O at 1.64 Å, where Al had 4 O at 1.76 Å.", "At a charge of 0, DD-RSH-CAM leaves a force of 0.7 eV/Å, net of any in the perfect cell, on an atom, so that state might gain up to some tenths of an eV by relaxing. With self-interaction taken out, the study in r²SCAN traps an electron 0.73 eV from the conduction-band bottom, at a charge of 0. Methods can differ by half an eV or more on such a carrier, even on one structure."]}, "run_times": {"this_property": ["Our DFT code, r²SCAN DFPT permittivity and Born charges with their ground state (16 atoms, 48 k-points, further k-points of its own for the field's response): 12 s on 16 vCPUs (AMD EPYC).", "Our DFT code, RPA@r²SCAN dielectric matrix at one q-point with its ground state (16 atoms, 3 k-points, 841 empty bands, 150 eV screening cutoff): 13 s on 16 vCPUs (AMD EPYC).", "Our DFT code, DD-RSH-CAM single point (16 atoms, 30 k-points): 47 s on 16 vCPUs (AMD EPYC).", "Our DFT code, DD-RSH-CAM's screened stand-in single point with band energies (16 atoms, 30 k-points, bands at 2 k-points): 59 s on 16 vCPUs (AMD EPYC).", "Our DFT code, r²SCAN single point (16 atoms, 48 k-points): 11 s on 4 vCPUs (Intel Xeon Platinum 8488C).", "Our DFT code, HSE06 single point with band energies (16 atoms, 30 k-points, bands at 2 k-points): 37 s on 16 vCPUs (AMD EPYC).", "Our DFT code, r²SCAN single point with band energies (16 atoms, 96 k-points, bands at 4 k-points): 16 s on 4 vCPUs (AMD EPYC).", "Our DFT code, r²SCAN DFPT Γ-point phonons, permittivity and Born charges with their ground state (16 atoms, 48 k-points, further k-points of its own for the field's response): 32 s on 16 vCPUs (AMD EPYC).", "pydefect, finite-size charge corrections, 17 runs: 2 to 4 s each on 4 vCPUs (AMD EPYC), summing to 48 s.", "Its runs, timed or not, include those on the perfect crystal, and the semilocal search for the defect's structures."]}}